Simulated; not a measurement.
{"formula": "Zr3TaV8", "space_group": "R3m", "property": "electric field gradients and quadrupole couplings", "method": {"name": "r²SCAN", "program": "dft", "known_error": "In our tests on 74 crystals, none a known magnet or with a U, 83 quadrupole couplings lay typically 10% from the measured ones, but small ones can be far off, and in four salts with nearly degenerate d orbitals Fe's Mössbauer splittings were mostly 1.6 to 3 times too large."}, "notes": ["The gradients are for atoms at rest. Vzz is the tensor's principal value of largest size. A coupling is the size of eQVzz/h, for the isotope's tabulated quadrupole moment Q (Stone, IAEA, INDC(NDS)-0833, 2021). A site's number counts its element's sites in the structure's order.", "Spin–orbit coupling is left out, which can move the gradients at and beside Ta. In our tests it moved some heavy elements' by next to nothing, and Bi's in Bi₂Se₃ by over half.", "The gradients are those of the magnetic state, whose order, uneven filling of the orbitals or slight distortion can give a site a gradient or an asymmetry that the structure's symmetry forbids. Where it makes a site's atoms differ, the largest is given. An NQR line leaves out the hyperfine field of that order, which would split it.", "The remaining notes are on the crystal's structure and ground state.", "r²SCAN can give a metal moments that are too large, or that the real one lacks, and can choose the wrong order."], "caution": "Some of these results are doubtful; see the notes after them.", "structure": {"cell": {"a": 5.177, "c": 25.469}, "sites": [["Zr", "3a", 0, 0, 0], ["Zr", "3a", 0, 0, 0.1253], ["Zr", "3a", 0, 0, 0.5034], ["Ta", "3a", 0, 0, 0.6263], ["V", "3a", 0, 0, 0.3137], ["V", "3a", 0, 0, 0.8144], ["V", "9b", 0.1649, 0.8351, 0.9], ["V", "9b", 0.1693, 0.8307, 0.3938]], "relaxed_in": "r²SCAN", "starting_structure": "a calculated one from the Alexandria database"}, "values": {"sites": {"Zr1": {"Vzz_1e21_V_per_m2": 3.0, "asymmetry": 0.0, "isotope": "91Zr", "quadrupole_coupling_size_MHz": 12.8, "highest_NQR_line_MHz": 3.83}, "Zr2": {"Vzz_1e21_V_per_m2": -1.82, "asymmetry": 0.0, "isotope": "91Zr", "quadrupole_coupling_size_MHz": 7.76, "highest_NQR_line_MHz": 2.33}, "Zr3": {"Vzz_1e21_V_per_m2": -3.72, "asymmetry": 0.0, "isotope": "91Zr", "quadrupole_coupling_size_MHz": 15.8, "highest_NQR_line_MHz": 4.75}, "Ta": {"Vzz_1e21_V_per_m2": -0.87, "asymmetry": 0.0, "isotope": "181Ta", "quadrupole_coupling_size_MHz": 66.5, "highest_NQR_line_MHz": 14.2}, "V1": {"Vzz_1e21_V_per_m2": 2.71, "asymmetry": 0.0, "Vzz_axis": "along c", "isotope": "51V", "quadrupole_coupling_size_MHz": 3.41, "highest_NQR_line_MHz": 0.731}, "V2": {"Vzz_1e21_V_per_m2": -0.47, "asymmetry": 0.0, "Vzz_axis": "along c", "isotope": "51V", "quadrupole_coupling_size_MHz": 0.59, "highest_NQR_line_MHz": 0.126}, "V3": {"Vzz_1e21_V_per_m2": 1.25, "asymmetry": 0.38, "Vzz_axis": "at 63° to its shortest bond (to V)", "isotope": "51V", "quadrupole_coupling_size_MHz": 1.58, "highest_NQR_line_MHz": 0.333}, "V4": {"Vzz_1e21_V_per_m2": -1.5, "asymmetry": 0.13, "Vzz_axis": "at 42° to its shortest bond (to V)", "isotope": "51V", "quadrupole_coupling_size_MHz": 1.89, "highest_NQR_line_MHz": 0.404}}}, "ground_state": {"method": "r²SCAN", "program": "dft", "energy_above_hull_meV_per_atom": 73, "magnetic_order": "ferrimagnetic", "kind_of_order_is_decided_in_this_method": false}, "notes_on_the_results": {"notes": ["By Löwdin's projections, V1's d orbitals hold 4.02 electrons, and dxy + dx²−y² − (dxz + dyz)/2 − dz² is −0.19, with z along the axis of Vzz; V3's d orbitals hold 3.99 electrons, and dxy + dx²−y² − (dxz + dyz)/2 − dz² is −0.05, with z along the axis of Vzz; V4's d orbitals hold 4.00 electrons, and dxy + dx²−y² − (dxz + dyz)/2 − dz² is +0.01, with z along the axis of Vzz. These counts move charge from anions to cations, so they compare only between sites with like neighbours, and to about 0.03 electron. A positive imbalance makes Vzz more positive, but uneven p orbitals, which aren't counted, often outweigh it.", "At Zr1, Zr2, Zr3 and Ta, a coarser mesh of k-points may change the gradient by up to a quarter, or by 0.04 × 10²¹ V/m² where it is small.", "The remaining notes are on the crystal's structure and ground state.", "The magnetic order is undecided, since the lowest states are too close to rank with confidence."]}, "run_times": {"this_property": ["r²SCAN single point with electric field gradients, 2 runs (12 atoms, spin-polarised): 69 s (500 k-points) and 90 s (864 k-points) on 16 vCPUs (AMD EPYC).", "r²SCAN single point (12 atoms, 512 k-points, spin-polarised): 92 s on 16 vCPUs (AMD EPYC).", "Together these used 67 vCPU-minutes."]}}